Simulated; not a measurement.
{"formula": "Ba2AgAs", "space_group": "Fm-3m", "property": "band gap", "method": {"name": "HSE06, without phonons or spin–orbit coupling, but for the values that name the coupling", "program": "dft", "known_error": "In our tests on 80 compounds of Cu or Ag, HSE06 missed the measured gap by 0.35 eV on average, and was usually too narrow."}, "notes": ["HSE06's band edges were sought on its k-mesh, at points where the ground state's bands lie at or near their edges, and where its own levels pointed to a narrower gap. So a place that symmetry doesn't fix is usually taken from those bands, and is only rough.", "Coordinates of k are in the reciprocal axes of the conventional cell."], "values": {"band_gap_eV": 0.49, "gap_type": "indirect", "valence_top_at": "near k = (0.38, 0.37, 0.37)", "conduction_bottom_at": "near k = (0.45, 0, 0)", "least_direct_gap_eV": 0.83, "least_direct_gap_at": "near k = (0.45, 0, 0)", "band_gap_with_spin_orbit_eV": 0.49}, "structure": {"cell": {"a": 7.969}, "sites": [["Ba", "8c", 0.25, 0.25, 0.25], ["Ag", "4a", 0, 0, 0], ["As", "4b", 0.5, 0.5, 0.5]], "relaxed_in": "r²SCAN+rVV10", "starting_structure": "a calculated one from the Alexandria database"}, "ground_state": {"method": "r²SCAN+rVV10", "program": "dft", "energy_above_hull_meV_per_atom": 79, "band_gap_eV": 0.43, "magnetic_order": "none"}, "notes_on_the_results": {"notes": ["Spin–orbit coupling doesn't change the gap in r²SCAN on this structure, and so is taken not to change HSE06's."]}, "run_times": {"this_property": ["HSE06 single point with band energies (4 atoms, 5×5×5 k-mesh, bands at 5 k-points): 15 s on 16 vCPUs (AMD EPYC).", "r²SCAN single point, 2 runs (4 atoms): 6 s (4×4×4 k-mesh) and 6 s (7×7×7 k-mesh) on 4 vCPUs (AMD EPYC).", "r²SCAN single point with band energies, 4 runs (4 atoms, 6×6×6 k-mesh): from 6 s (bands at 13 k-points) to 11 s (bands at 40 k-points) on 4 vCPUs (AMD EPYC), summing to 31 s.", "r²SCAN+SOC single point with band energies (4 atoms, 5×5×5 k-mesh, with a search for the band edges over many further k-points): 7 s on 16 vCPUs (AMD EPYC).", "Together these used 8.7 vCPU-minutes.", "Of these, the runs added for a study of the band edges with spin–orbit coupling (methods run: r²SCAN, r²SCAN+SOC) used 4.7 vCPU-minutes.", "A calculation may also rest on runs that weren't added for it."]}}